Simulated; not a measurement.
{"formula": "C8H18ClLiN2O4", "space_group": "Fdd2", "property": "Bader charges", "method": {"name": "r²SCAN+rVV10, with Bader's analysis of the density", "program": "our DFT code", "known_error": "In our tests on over 100 crystals, our DFT code's and VASP's mean charges of an element differed by 0.01 e in the median, and by about 0.3 e at most, in perchlorates, where our DFT code's match a calculation with all the electrons."}, "notes": ["Sites are numbered by element in the order of the structure's list, and are given only where an element's atoms differ by 0.05 e or more.", "A Bader charge is not an oxidation state: in a salt it's usually smaller, and in an alloy it also counts how the atoms share the space.", "Our own script averages the atoms' charges, and gives any maximum of the density on a bond between two like atoms of a non-metal or metalloid to those atoms.", "The remaining notes are on the crystal's structure and ground state.", "The gap in r²SCAN+rVV10 is typically 20 to 30% too narrow, by our tests."], "values": {"mean_charges_e": {"Li": 0.91, "C": 0.62, "O": -1.32, "N": -1.1, "H": 0.14, "Cl": -0.81}, "charges_of_unlike_sites_e": {"C1": 0.23, "C2": 0.22, "C3": 0.24, "C4": 1.78, "H1": 0.1, "H2": 0.06, "H3": 0.52, "H4": 0.08, "H5": 0.1, "H6": 0.09, "H7": 0.06, "H8": 0.07, "H9": 0.14}, "mean_basin_volumes_Å3": {"Li": 2.9, "C": 8.2, "O": 17.7, "N": 8.7, "H": 5.8, "Cl": 37.0}}, "structure": {"cell": {"a": 14.112, "b": 14.493, "c": 12.154}, "sites": [["Li", "8a", 0, 0, 0.0014], ["C", "16b", 0.0198, 0.1938, 0.3844], ["C", "16b", 0.079, 0.2506, 0.0362], ["C", "16b", 0.0931, 0.2317, 0.562], ["C", "16b", 0.1022, 0.1651, 0.1028], ["O", "16b", 0.0542, 0.0936, 0.0908], ["O", "16b", 0.0763, 0.4225, 0.4144], ["N", "16b", 0.0158, 0.2542, 0.4832], ["H", "16b", 0.008, 0.1229, 0.4112], ["H", "16b", 0.0358, 0.2842, 0.8279], ["H", "16b", 0.0297, 0.3224, 0.4576], ["H", "16b", 0.0892, 0.2014, 0.3468], ["H", "16b", 0.0838, 0.1605, 0.5886], ["H", "16b", 0.0823, 0.3134, 0.0856], ["H", "16b", 0.0888, 0.2788, 0.6315], ["H", "16b", 0.0897, 0.4912, 0.7695], ["H", "16b", 0.117, 0.0055, 0.7214], ["Cl", "8a", 0, 0, 0.5668]], "relaxed_in": "r²SCAN+rVV10", "starting_structure": "a measured one from the Crystallography Open Database"}, "ground_state": {"method": "r²SCAN+rVV10", "program": "our DFT code", "energy_above_hull_meV_per_atom": 123, "magnetic_order": "none"}, "notes_on_the_results": {"notes": ["The basins leave out 4% of the cell, where the density is under 0.001 electrons per bohr³."]}, "run_times": {"this_property": ["Our DFT code, r²SCAN+rVV10 single point with Bader charges (68 atoms, 4×4×4 k-mesh): 43 s on 16 vCPUs (AMD EPYC)."]}}